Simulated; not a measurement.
{"formula": "CsCa3Cu4Cl12", "space_group": "R32", "property": "magnetic ground state among collinear orders", "method": {"name": "r²SCAN+U+rVV10 (U = 3 eV on Cu)", "program": "dft", "known_error": "It can choose the wrong order, or give one to a crystal that really has none, and on three antiferromagnets of divalent Cu in our tests, r²SCAN with a U made the strongest coupling 1.3 to 1.9 times the measured one. Its competing phases and elements may have used any of our builds. Put on one zero, their energies agreed within 0.13 meV per atom in nine of ten, but about one magnetic run in fifty ended in another state."}, "notes": ["The moments are spins alone, and a site's is that within a sphere whose radius is about 0.4 of its atom's shortest bond.", "A label such as Cu1 counts that element's sites, in the structure's order."], "caution": "Some of these results are doubtful; see the notes after them.", "values": {"magnetic_order": "ferromagnetic", "kind_of_order_is_decided_in_this_method": false, "net_moment_μB_per_formula_unit": 1.0, "magnetisation_T": 0.02, "site_moments_μB": {"Cu1": 0.04, "Cu2": 0.22}, "spin_polarisation_at_fermi_level_percent": -100, "whole_band_gap_of_the_insulating_spin_eV": 4.22, "list_of_orders": [{"order": "parallel spins", "energy_meV_per_magnetic_atom": 0}, {"order": "spins opposed in 2/3 of the Cu2–Cu2 pairs at 4.01 Å and 2/3 at 6.75 Å", "energy_meV_per_magnetic_atom": 3.3}, {"order": "spins opposed in none of the Cu2–Cu2 pairs at 4.01 Å and 2/3 at 6.75 Å", "energy_meV_per_magnetic_atom": 3.6}, {"order": "spins opposed in all of the Cu2–Cu2 pairs at 4.01 Å and 1/3 at 6.75 Å", "energy_meV_per_magnetic_atom": 5.3}]}, "structure": {"cell": {"a": 14.104, "c": 9.932}, "sites": [["Cs", "3a", 0, 0, 0], ["Ca", "9d", 0.5642, 0, 0], ["Cu", "3b", 0, 0, 0.5], ["Cu", "9e", 0.4259, 0, 0.5], ["Cl", "9e", 0.5871, 0, 0.5], ["Cl", "9e", 0.8418, 0, 0.5], ["Cl", "18f", 0.052, 0.2222, 0.1811]], "relaxed_in": "r²SCAN+U+rVV10 (U = 3 eV on Cu)", "starting_structure": "a calculated one from the Alexandria database"}, "ground_state": {"method": "r²SCAN+U+rVV10", "program": "dft", "energy_above_hull_meV_per_atom": 100}, "notes_on_the_results": {"notes": ["By their coarse meshes of k-points, the list's energies can be several meV off.", "The polarisation is averaged over about 0.1 eV, and is negative since it favours the minority spin.", "The magnetic order is undecided, since the lowest states are too close to rank with confidence. One of them has opposed spins and no net moment, and the values are for another.", "This is the lowest state found from 12 collinear starts. The list's distances and energies, per magnetic atom, are from rougher runs with fewer k-points, on the structure relaxed from parallel spins. With the full k-points, and relaxed only where that promised a gain, the best other state (spins opposed in none of the pairs at 4.01 Å and 2/3 at 6.75 Å) lies 3.1 meV per magnetic atom higher. The list leaves out further states, from +6.1 up. The atoms that count as magnetic here are 3/4 of the Cu.", "The electrons with a U may settle in several states, and this is the lowest that a search found in this cell.", "The ground state's Fermi level lies less than 0.1 eV below a gap of about 3.8 eV, with 1 hole between them for every 20 atoms. A functional without exact exchange, or a high symmetry, can spread out a carrier that the real crystal traps. It is a half-metal, with its gap in the majority spin.", "The crystal comes out as a metal with its U, which suits insulators: a U favours moments, and an order of charges or orbitals that would open a gap can be missed."]}}